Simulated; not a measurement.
{"formula": "MgSnAsP", "space_group": "I2_12_12_1", "property": "Pockels effect", "method": {"name": "r²SCAN perturbation theory for χ⁽²⁾, the Raman tensors and the Born charges, and r²SCAN+rVV10 finite displacements for the vibrations at Γ, in a clamped cell at 0 K and at low optical frequency", "program": "The DFT code, with our own scripts for combining those by Veithen, Gonze and Ghosez's formula", "known_error": "In our tests on three crystals whose gaps in r²SCAN are under 1.5 eV, CdSe's r was 0.9 times the measured one, GaAs's 1.4 times, and CuCl's had the wrong sign."}, "notes": ["r is in Voigt's notation, with x, y and z along a, b and c. Symmetry gives the entries that aren't listed, and all change sign in the inverted crystal.", "Each largest value is over all polarisations of the light and directions of the field. The field's sense, which isn't given, is the one that makes r positive, and its parts' signs follow that.", "A field E changes the refractive index n by −n³rE/2.", "The values leave out spin–orbit coupling.", "The remaining notes are on the crystal's structure and ground state.", "The gap in r²SCAN+rVV10 is typically 20 to 30% too narrow, by our tests."], "structure": {"cell": {"a": 5.934, "b": 6.011, "c": 11.674}, "sites": [["Mg", "4c", 0, 0.25, 0.1169], ["Sn", "4c", 0, 0.25, 0.6235], ["As", "4a", 0.7562, 0, 0.25], ["P", "4b", 0.25, 0.9916, 0]], "relaxed_in": "r²SCAN+rVV10", "starting_structure": "a calculated one from the Open Quantum Materials Database"}, "values": {"largest_r_pm_per_V": 3.68, "largest_n3r_pm_per_V": 96.3, "largest_n3r_over_the_permittivity_along_the_field_pm_per_V": 8.56, "of_the_largest_r": {"light_polarised": "at θ = 57° from z and φ = 46° from x", "field": "at θ = 51° from z and φ = 42° from x", "electrons_part_pm_per_V": 4.43, "ions_part_pm_per_V": -0.75, "clamped_permittivity_along_the_field": 11.3, "vibrations_that_give_most": [{"frequency_cm-1": 321, "part_pm_per_V": -0.26, "kinetic_energy": "75% on P and 17% on Mg"}, {"frequency_cm-1": 276, "part_pm_per_V": -0.17, "kinetic_energy": "75% on Mg and 23% on As"}]}, "r_pm_per_V": {"r63": -3.31, "r41": -3.21, "r52": -3.01}, "electrons_parts_pm_per_V": {"r63": -4.01, "r41": -3.75, "r52": -3.74}, "ions_parts_pm_per_V": {"r63": 0.7, "r41": 0.55, "r52": 0.72}, "refractive_indices_for_light_polarised": {"along a": 2.941, "along b": 2.935, "along c": 3.041}}, "ground_state": {"method": "r²SCAN+rVV10", "program": "dft", "energy_above_hull_meV_per_atom": 3, "magnetic_order": "none"}, "notes_on_the_results": {"notes": ["The electrons' response keeps r²SCAN's own gap, which is about 1.4 eV on its k-mesh, though a mesh can miss the band edges. The cell is clamped, as above its acoustic resonances, so the part that a piezoelectric strain adds is left out.", "The product n³r is largest for about the same light and field as r.", "The ratio of n³r to the clamped permittivity along the field is largest for about the same light and field as r."]}, "run_times": {"this_property": ["r²SCAN DFPT Raman tensors and χ⁽²⁾ with their ground state (8 atoms, 4×4×4 k-mesh, 8×8×8 k-mesh for the density and further k-points of its own for the field's response): 5.1 min on 16 vCPUs (AMD EPYC).", "r²SCAN+rVV10 finite-difference Γ-point phonons with their ground state (8 atoms, 135 k-points): 60 s on 16 vCPUs (AMD EPYC).", "r²SCAN DFPT permittivity and Born charges with their ground state (8 atoms, 135 k-points, 540-point k-mesh for the density and further k-points of its own for the field's response): 61 s on 16 vCPUs (AMD EPYC).", "Together these used 1.9 vCPU-hours."]}}